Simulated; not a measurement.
{"guest": "Ga", "face": "Pt(111)", "about": "Ga in place of Pt, from the face inwards. That bears on whether it gathers at the face of a growing film of Pt, or is buried in it.", "method": "Plane-wave PAW DFT in VASP 6.6.1, with its usual datasets at 450 eV. rev-vdW-DF2 made the structures, from the proposals of the learned potential PET-MAD. RPBE, BEEF-vdW and r²SCAN+rVV10 are single points on those, with all lengths scaled to each one's own lattice. The face is an ideal one, in a small cell with no other defect, and energies are electronic unless they say otherwise. The slab is Pt42, 11.4 Å thick with its lowest 14 atoms held, in a cell of 0.47 nm² by 24.9 Å. Its k-mesh is 3×3 for structures and 5×5 for energies, which are extrapolated from a Gaussian smearing of 0.2 eV, and have a dipole correction. The slab's runs have no spin, and each state was tested for a magnet from one start in rev-vdW-DF2. Against rev-vdW-DF2's, lengths are +1.0% in RPBE, +1.1% in BEEF-vdW, -0.4% in r²SCAN+rVV10. The guest is counted from GaH3 less 3/2 H2, in the gas, and the atom that it replaces from solid Pt.", "search": "One Pt atom was replaced in each of 3 of its planes. At each site, PET-MAD relaxed 32 starts up to 1.5 Å off the site, and DFT the lowest one or two that stayed within 2.4 Å of it and left the other atoms on theirs. Any structure in which whole planes of the film had slid was set aside, even if lower, since these values are for the unfaulted film. The guest may be lower between the atoms, on top of the face, or where a neighbour has filled the site, none of which is sought here, and nor is any barrier.", "known_errors": ["Our check against measurements, mostly quoted ones, had only lone atoms in pure metals, with no halogen and only two on a lattice site. It added the interstitials' zero-point energies. For the deepest H's energy against the enthalpy of solution in the bulk, in 14 cases (H), rev-vdW-DF2 was off by a mean 0.11 eV (24% of their mean size), and by 21% in the changes between them, which met our mark. The first figure is 42% in RPBE, 52% in BEEF-vdW and 23% in r²SCAN+rVV10. For the face's state against the deepest, beside the enthalpy of segregation, in 15 cases (C, S, Si and H), rev-vdW-DF2 was off by a mean 0.29 eV (23% of their mean size), and by 56% in the changes between them, which missed our mark. The first figure is 25% in RPBE, 25% in BEEF-vdW and 30% in r²SCAN+rVV10. Those on a lattice site were off by 0.70 eV (50%) and 0.75 eV (79%), against measurements that we had marked beforehand as weak.", "In random samples, the differences between a case's states and tops moved by a mean 0.01 eV (1% of their mean size) and at most 0.10 eV, in 174 cases, with two more k-points each way in rev-vdW-DF2. Lone atoms' formation energies then moved by a mean 0.01 eV (1% of their mean size) and at most 0.14 eV, in 171 cases. The Bader charges' grid wasn't tested.", "Our DFT code, a second code with its own datasets, differed on the energies between states and tops by a mean 0.02 eV (1% of their mean size) and at most 0.14 eV, in 122 cases, and in r²SCAN+rVV10 by a mean 0.02 eV (1% of their mean size) and at most 0.15 eV, in 122 cases. It didn't repeat the formation energies.", "On lattice sites, a larger slab moved those differences in rev-vdW-DF2 by a mean 0.11 eV (13% of their mean size) and at most 0.53 eV, in 18 cases, and the formation energies by a mean 0.09 eV (5% of their mean size) and at most 0.59 eV, in 20 cases.", "Between the atoms, a larger slab moved those differences in rev-vdW-DF2 by a mean 0.08 eV (4% of their mean size) and at most 0.37 eV, in 9 cases, and the formation energies by a mean 0.05 eV (4% of their mean size) and at most 0.20 eV, in 9 cases.", "With three times the starts, on the same potential, 1 of 119 states and 1 of 15 tops were new or over 0.05 eV lower."], "sites": [{"site_under_the_outermost_atoms_Å": 0.0, "the_guest_lies": "in the site", "formation_energy_eV": {"rev-vdW-DF2": -3.31, "RPBE": -2.88, "BEEF-vdW": -3.11, "r²SCAN+rVV10": -3.47, "range": "0.59 eV, 18% of their mean size", "signs": "agree"}, "energy_over_that_at_4.6_Å_eV": {"rev-vdW-DF2": -0.15, "RPBE": -0.01, "BEEF-vdW": -0.07, "r²SCAN+rVV10": -0.01, "range": "0.14 eV, of values near zero", "signs": "too near zero to tell"}, "in_rev-vdW-DF2": {"move_off_the_site_Å": 0.01, "height_over_the_clean_face's_outermost_atoms_Å": 0.0, "nearest_neighbours_Å": {"Pt": [2.78, 2.78, 2.78, 2.78, 2.78, 2.78, 2.79, 2.79, 2.79]}, "bader_charge_e": 0.76, "largest_move_of_a_film_atom_Å": 0.04, "it_and_its_neighbours_Å": "Ga 0.00 0.00 0.00; Pt 0.52 -1.51 -2.27; Pt 1.05 1.21 -2.27; Pt -1.57 0.31 -2.27; Pt 0.53 2.73 0.00; Pt 2.10 -1.82 0.00; Pt -2.63 -0.90 0.00; Pt -0.55 -2.74 0.00; Pt 2.64 0.90 -0.01; Pt -2.10 1.84 0.00"}}, {"site_under_the_outermost_atoms_Å": 2.3, "the_guest_lies": "in the site", "formation_energy_eV": {"rev-vdW-DF2": -3.29, "RPBE": -2.99, "BEEF-vdW": -3.15, "r²SCAN+rVV10": -3.57, "range": "0.58 eV, 18% of their mean size", "signs": "agree"}, "energy_over_that_at_4.6_Å_eV": {"rev-vdW-DF2": -0.13, "RPBE": -0.12, "BEEF-vdW": -0.1, "r²SCAN+rVV10": -0.11, "range": "0.03 eV, 26% of their mean size", "signs": "agree"}, "in_rev-vdW-DF2": {"move_off_the_site_Å": 0.1, "height_over_the_clean_face's_outermost_atoms_Å": -2.2, "nearest_neighbours_Å": {"Pt": [2.7, 2.7, 2.7, 2.76, 2.76, 2.76, 2.78, 2.78, 2.78, 2.83, 2.83, 2.83]}, "bader_charge_e": 0.97, "largest_move_of_a_film_atom_Å": 0.07, "it_and_its_neighbours_Å": "Ga 0.00 0.00 -2.20; Pt 1.57 -0.31 -0.03; Pt -1.05 -1.20 -0.03; Pt -0.52 1.51 -0.03; Pt 2.07 -1.82 -2.33; Pt 0.54 2.71 -2.33; Pt -2.62 -0.88 -2.33; Pt 2.64 0.88 -2.32; Pt -0.56 -2.72 -2.32; Pt -2.08 1.85 -2.32; Pt -1.56 0.31 -4.55; Pt 0.51 -1.50 -4.55; Pt 1.05 1.19 -4.55"}}, {"site_under_the_outermost_atoms_Å": 4.6, "the_guest_lies": "in the site", "formation_energy_eV": {"rev-vdW-DF2": -3.16, "RPBE": -2.87, "BEEF-vdW": -3.05, "r²SCAN+rVV10": -3.46, "range": "0.59 eV, 19% of their mean size", "signs": "agree"}, "in_rev-vdW-DF2": {"move_off_the_site_Å": 0.02, "height_over_the_clean_face's_outermost_atoms_Å": -4.56, "nearest_neighbours_Å": {"Pt": [2.72, 2.72, 2.72, 2.77, 2.77, 2.77, 2.77, 2.77, 2.77, 2.77, 2.77, 2.78]}, "bader_charge_e": 0.94, "largest_move_of_a_film_atom_Å": 0.06, "it_and_its_neighbours_Å": "Ga 0.00 0.00 -4.56; Pt 1.57 -0.31 -2.36; Pt -0.52 1.52 -2.36; Pt -1.06 -1.21 -2.36; Pt 0.52 -1.50 -6.83; Pt 1.04 1.20 -6.83; Pt -1.56 0.31 -6.83; Pt -0.54 -2.72 -4.59; Pt 2.62 0.89 -4.59; Pt -2.08 1.83 -4.59; Pt 2.08 -1.83 -4.60; Pt -2.63 -0.89 -4.60; Pt 0.54 2.72 -4.60"}}], "run_times": ["rev-vdW-DF2 single points on a crystal at several volumes in VASP (1 atoms): 353 s on 16 vCPUs (Intel Xeon).", "RPBE single points on a crystal at several volumes in VASP (1 atoms): 21 s on 16 vCPUs (AMD EPYC).", "BEEF-vdW single points on a crystal at several volumes in VASP (1 atoms): 467 s on 16 vCPUs (AMD EPYC).", "r²SCAN+rVV10 single points on a crystal at several volumes in VASP (1 atoms): 132 s on 16 vCPUs (AMD EPYC).", "a search with the learned potential PET-MAD, 4 runs (42 atoms): 36 to 63 s each on 16 vCPUs (AMD EPYC, Intel Xeon).", "rev-vdW-DF2 relaxation of a slab in VASP, with the learned potential PET-MAD choosing the steps, 5 runs (42 atoms): 308 to 627 s each on 16 vCPUs (AMD EPYC, Intel Xeon).", "rev-vdW-DF2 single point on a slab in VASP, with Bader's charges by critic2, 4 runs (42 atoms): 383 to 549 s each on 16 vCPUs (AMD EPYC, Intel Xeon).", "RPBE, BEEF-vdW and r²SCAN+rVV10 single points on a slab in VASP, 4 runs (42 atoms): 1,603 to 5,833 s each on 16 vCPUs (AMD EPYC, Intel Xeon).", "rev-vdW-DF2 test for spin in VASP, 4 runs (42 atoms): 726 to 2,171 s each on 16 vCPUs (AMD EPYC, Intel Xeon).", "rev-vdW-DF2 relaxation of a molecule, and its single points in four functionals, in VASP, 2 runs (2 to 4 atoms): 132 to 321 s each on 16 vCPUs (AMD EPYC)."]}